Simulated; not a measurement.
{"formula": "K3Nb3O6(BO3)2", "space_group": "P-62m", "property": "lattice thermal conductivity", "of": {"temperature_K": 300}, "method": {"name": "harmonic phonons by finite displacements in r²SCAN", "program": "Our DFT code for the forces and phonopy 4.13 for the interpolation, with our own scripts for the force constants and sums", "known_error": "In our tests of r²SCAN, 11 of 136 crystals with a measured structure had an imaginary mode, and in 7 crystals whose lowest mode was at 20i to 73i cm⁻¹, VASP's lay within 9 cm⁻¹ of it."}, "notes": ["The remaining notes are on the crystal's structure and ground state.", "A measured crystal that otherwise matches it is reported with a distortion to a lower symmetry, which the calculated one lacks.", "The gap in r²SCAN is typically 20 to 30% too narrow, by our tests."], "caution": "Some of these results are doubtful; see the notes after them.", "values": {"conductivity_W_per_m_K": null}, "structure": {"cell": {"a": 8.826, "c": 3.9}, "sites": [["K", "3f", 0.4048, 0, 0], ["Nb", "3g", 0.7539, 0, 0.5], ["B", "2d", "1/3", "2/3", 0.5], ["O", "3f", 0.736, 0, 0], ["O", "3g", 0.1786, 0, 0.5], ["O", "6k", 0.1891, 0.6861, 0.5]], "relaxed_in": "r²SCAN", "starting_structure": "a calculated one from the Materials Project"}, "ground_state": {"method": "r²SCAN", "program": "our DFT code", "energy_above_hull_meV_per_atom": 0, "magnetic_order": "none"}, "notes_on_the_results": {"notes": ["No conductivity was calculated, since the Boltzmann equation needs every phonon to be real.", "There are imaginary modes at 2 of the 4 wavevectors that were calculated. The lowest calculated mode is 140i cm⁻¹ at Γ. It has 49% of its kinetic energy on O and 46% on Nb, and moves the atoms mostly along c. O moves furthest. So the crystal would distort at 0 K, unless zero-point motion prevents it. Heat can make such a structure stable, which harmonic phonons can't show."]}, "run_times": {"this_property": ["Our DFT code, r²SCAN single point (20 atoms, 96 k-points): 25 s on 4 vCPUs (AMD EPYC).", "Our DFT code, r²SCAN single point, 58 runs: from 11 s (20 atoms, 96 k-points) to 31 s (40 atoms, 48 k-points) on 16 vCPUs (AMD EPYC), summing to 21 min.", "Our DFT code, r²SCAN DFPT permittivity and Born charges with their ground state (20 atoms, 63 k-points, further k-points of its own for the field's response): 14 s on 16 vCPUs (AMD EPYC).", "phonopy, phonon spectrum and thermal properties from given force constants (20 atoms): 10 s on 4 vCPUs (Intel Xeon).", "phonopy, phonon density of states from given force constants (20 atoms): 4 s on 4 vCPUs (Intel Xeon).", "Together these used 5.8 vCPU-hours."]}}